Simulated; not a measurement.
{"formula": "CuGaGeS4", "space_group": "I-4", "property": "lattice thermal conductivity", "of": {"temperature_K": 300}, "method": {"name": "the phonons' Boltzmann equation with three-phonon, four-phonon and isotope scattering, and wave-like tunnelling between branches, on forces from r²SCAN", "program": "The DFT code, phono3py 4.13 and FourPhonon 1.3, with our own scripts for the force constants", "known_error": "In our test of r²SCAN near 300 K on 44 crystals that are bonded in three dimensions, it lay typically 13% above single crystals' measured values and 50% above polycrystals', and one in ten was off by a factor of 2."}, "notes": ["The conductivity is a mean over directions, for the perfect lattice as it is at 0 K, whether or not that survives to this temperature.", "The force constants were fitted to the forces in 206 randomly displaced supercells, with Born charges found by perturbation theory with r²SCAN.", "The strongest bonds set the cubic forces' share, which says little of a loosely held atom.", "The carriers' medians are weighted by the heat that each mode carries, and that of the free path needn't be the product of the other two. These medians follow whichever modes still carry the heat, so more scattering can raise them.", "Branches are counted from the lowest at each wavevector.", "The phonons' mesh has 1,694 wavevectors, and a listed mode's share of the heat is that of all its equivalent wavevectors together. The modes nearest Γ also stand for the longer waves that the mesh misses, so their shares, and those of the lowest frequencies, depend on the mesh.", "Tunnelling between branches is in the conductivity, and is left out of the shares of the heat and of the medians.", "The grains' walls are taken to scatter every phonon. The values by axis within one grain include tunnelling.", "The crystal is taken as perfectly ordered, and any mixing of its elements on one kind of site, as in a solid solution, would usually lower the conductivity, and greatly if their masses differ widely.", "Wavevectors q are in the reciprocal axes of the conventional cell.", "The remaining notes are on the crystal's structure and ground state.", "r²SCAN puts Cu's and Ag's filled d levels too high, so such a compound's gap is typically 0.6 to 1.1 eV too narrow, and can close."], "structure": {"cell": {"a": 5.246, "c": 10.254}, "sites": [["Cu", "2a", 0, 0, 0], ["Ga", "2c", 0, 0.5, 0.25], ["Ge", "2b", 0, 0, 0.5], ["S", "8g", 0.2367, 0.2533, 0.6278]], "relaxed_in": "r²SCAN", "starting_structure": "a calculated one, made by putting other elements into a structure from the Materials Project or the Crystallography Open Database and relaxing it with the learned potential PET-OMat"}, "values": {"conductivity_W_per_m_K": 11, "conductivity_by_axis_W_per_m_K": {"a": 10, "b": 10, "c": 12}, "isotopically_pure_conductivity_W_per_m_K": 11, "conductivity_in_100_nm_grains_W_per_m_K": 4.5, "conductivity_by_axis_within_one_100_nm_grain_W_per_m_K": {"a": 4.3, "b": 4.3, "c": 4.9}, "frequency_below_which_heat_is_carried_in_100_nm_grains_cm-1": {"50%": 59, "90%": 89}, "percent_of_heat_by_the_lowest_three_branches_in_100_nm_grains": 90, "lattice_thermal_diffusivity_mm2_per_s": 5.9, "isochoric_heat_capacity_MJ_per_m3_K": 1.83, "heat_carriers": {"median_free_path_nm": 140, "median_speed_km_per_s": 2.7, "median_lifetime_ps": 54, "percent_of_heat_capacity_that_carries_half_the_heat": 0.85}, "frequency_below_which_heat_is_carried_cm-1": {"50%": 49, "90%": 75}, "percent_of_heat_by_frequency_cm-1": {"0 to 20": 11, "20 to 30": 14, "30 to 40": 13, "40 to 50": 17, "50 to 60": 18, "60 to 70": 14, "70 to 80": 7, "80 to 90": 2, "over 90": 4}, "percent_of_heat_by_branch": {"1": 39, "2": 30, "3": 27, "4": 1, "5": 1, "6": 1, "7 to 21": 2}, "modes_that_carry_the_most_heat": [{"branch": 3, "at": "q = (1/11, 0, 0)", "equivalent_wavevectors": 4, "frequency_cm-1": 26, "speed_km_per_s": 4.3, "lifetime_ps": 180, "percent_of_heat": 4.5}, {"branch": 3, "at": "q = (1/11, 0, 1/7)", "equivalent_wavevectors": 8, "frequency_cm-1": 37, "speed_km_per_s": 4.8, "lifetime_ps": 70, "percent_of_heat": 3.3}, {"branch": 1, "at": "q = (1/11, 0, 1/7)", "equivalent_wavevectors": 8, "frequency_cm-1": 17, "speed_km_per_s": 2.4, "lifetime_ps": 250, "percent_of_heat": 3.0}, {"branch": 3, "at": "q = (0, 0, 1/7)", "equivalent_wavevectors": 2, "frequency_cm-1": 22, "speed_km_per_s": 4.6, "lifetime_ps": 240, "percent_of_heat": 2.5}, {"branch": 3, "at": "q = (1/11, 1/11, 1/7)", "equivalent_wavevectors": 8, "frequency_cm-1": 49, "speed_km_per_s": 4.8, "lifetime_ps": 54, "percent_of_heat": 2.3}, {"branch": 1, "at": "q = (1/11, 0, 0)", "equivalent_wavevectors": 4, "frequency_cm-1": 19, "speed_km_per_s": 3.2, "lifetime_ps": 140, "percent_of_heat": 1.9}, {"branch": 2, "at": "q = (1/11, 0, 1/7)", "equivalent_wavevectors": 8, "frequency_cm-1": 26, "speed_km_per_s": 3.4, "lifetime_ps": 79, "percent_of_heat": 1.8}, {"branch": 3, "at": "q = (1/11, 0, 2/7)", "equivalent_wavevectors": 8, "frequency_cm-1": 53, "speed_km_per_s": 4.4, "lifetime_ps": 56, "percent_of_heat": 1.7}], "heat_capacity_weighted_anharmonic_linewidth_percent_of_frequency": 1.2, "cubic_forces_at_classical_thermal_displacements_percent_of_harmonic": 18, "four_phonon_percent_of_heat_carrying_phonons_scattering": 12, "tunnelling_percent_of_conductivity": 1}, "ground_state": {"method": "r²SCAN", "program": "dft", "energy_above_hull_meV_per_atom": 2, "magnetic_order": "none"}, "notes_on_the_results": {"notes": ["The conductivity would be 14% higher without four-phonon scattering, and unchanged in the relaxation-time approximation.", "Our own correction for the longest sound waves, which phono3py's mesh samples poorly, gives 12% of the conductivity.", "By the fitted force constants, the lowest optical mode at Γ is 98 cm⁻¹, moving the atoms mostly perpendicular to c, with 53% of its kinetic energy on Cu, 26% on S and 21% on Ga; and the lowest mode of the waves that double the cell, at q = (1/2, 0, 1/2), is 65 cm⁻¹, with 30% of its kinetic energy on S, 28% on Cu, 26% on Ga and 16% on Ge. A mode can be low because its atoms are heavy, so these shares needn't show which atom is held most loosely.", "A separate calculation of its harmonic spectrum, by frozen waves, found no imaginary mode at its own wavevectors."]}, "run_times": {"this_property": ["Drawing of randomly displaced supercells: 1 s on 4 vCPUs (AMD EPYC).", "r²SCAN single point, 68 runs (35 atoms): from 7 s (12 k-points) to 15 s (24 k-points) on 16 vCPUs (AMD EPYC), summing to 11 min.", "r²SCAN single point, 142 runs: from 13 s (21 atoms, 18 k-points) to 30 s (28 atoms, 18 k-points) on 4 vCPUs (AMD EPYC), summing to 47 min.", "r²SCAN DFPT permittivity and Born charges with their ground state (7 atoms, 5×5×5 k-mesh, further k-points of its own for the field's response): 12 s on 16 vCPUs (AMD EPYC).", "phono3py and FourPhonon, phonon Boltzmann transport with three-phonon scattering and randomly sampled four-phonon processes, after a fit of force constants to given forces (7 atoms, 1,694 three-phonon q-points): 4.7 min on 16 vCPUs (Intel Xeon).", "Together these used 7.2 vCPU-hours."]}}